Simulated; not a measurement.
{"formula": "Mn2Sb", "space_group": "P4/nmm", "property": "relaxed structure and ground state", "method": {"name": "SCAN", "program": "VASP 6.6.1", "in_general": "The crystal is relaxed with density functional theory in VASP, a plane-wave PAW code, using SCAN, a meta-GGA functional, with spin. DFT starts from a learned potential's guess (PET-MAD or PET-OMat) where that lies near the starting structure, and from the starting structure too where the guess goes far. A few collinear magnetic orders are tried wherever a moment survives, and the relaxation keeps the starting symmetry unless such an order lowers it. All this is at 0 K, for perfectly ordered crystals, without zero-point energy, spin–orbit coupling, a Hubbard U or long-range dispersion forces. VASP gives the energies, forces and stresses, and our own optimiser moves the atoms and the cell, with the stress corrected for the finite cutoff."}, "values": {"volume_Å3_per_atom": 18.11, "density_g_per_cm3": 7.08, "formation_energy_eV_per_atom": -0.103, "band_gap_eV": 0.0, "magnetic_order": "ferrimagnetic", "net_spin_moment_μB_per_formula_unit": 0.93, "largest_atomic_spin_moment_μB": 4.15}, "structure": {"origin_choice": 2, "cell": {"a": 4.108, "c": 6.441}, "sites": [["Mn", "2a", 0.75, 0.25, 0], ["Mn", "2c", 0.25, 0.25, 0.2836], ["Sb", "2c", 0.25, 0.25, 0.7169]], "relaxed_in": "SCAN", "starting_structure": "a measured one from the Crystallography Open Database", "before_relaxation": {"space_group": "P4/nmm", "origin_choice": 2, "cell": {"a": 4.078, "c": 6.557}, "sites": [["Mn", "2a", 0.75, 0.25, 0], ["Mn", "2c", 0.25, 0.25, 0.2897], ["Sb", "2c", 0.25, 0.25, 0.7207]]}}, "measured": ["Measured at an unlisted temperature: a = 4.078 Å and c = 6.557 Å (Zeitschrift für Kristallographie 171, 23, 1985; COD 9008320). The relaxed volume is 0.3% smaller. In the measured cell, the relaxed fractional coordinates put every atom within 0.04 Å of its measured place."], "notes_on_the_results": {"notes": ["Relaxed Mn₂Sb: space group P4/nmm, 6 atoms in the primitive cell, 18.11 Å³ per atom, 7.08 g/cm³", "Neighbours: Mn1 has 4 Sb at 2.75 Å and 8 Mn (4 at 2.75 and 4 at 2.90 Å) [cuboctahedron]. Mn2 has 4 Mn at 2.75 Å and 5 Sb (1 at 2.79 and 4 at 2.90 Å). Sb has 9 Mn (4 at 2.75, 1 at 2.79 and 4 at 2.90 Å).", "Formation energy: −0.103 eV per atom, from antiferromagnetic δ-Mn (space group Im-3m, not its usual form) and rhombohedral Sb (space group R-3m).", "Magnetism: ferrimagnetic, with a net moment of 0.93 μB per formula unit (μ₀M = 0.201 T). Spins are opposed in all of the Mn1–Mn2 pairs at 2.75 Å and in none of the Mn1–Mn1 pairs at 2.90 Å. The moments within atomic spheres, whose radii are about 0.4 of each atom's shortest bond and so grow with it, are Mn1 −3.39, Mn2 4.15 μB.", "This is the lowest state found from 20 collinear starts. On one structure close to the final one, rougher runs with fewer k-points give the states these energies in meV per Mn, by the share of pairs that are opposed: this order (all of Mn1–Mn2 at 2.75 Å and none of Mn2–Mn2 at 4.03 Å), −177; all of Mn1–Mn2 at 2.75 Å and all of Mn2–Mn2 at 4.03 Å, −167; half of Mn1–Mn2 at 2.75 Å and all of Mn2–Mn2 at 4.03 Å, −51; parallel, 0. With each relaxed and with the full k-points, this state lies 135 meV per Mn below parallel spins. The list leaves out further states, from −49 up.", "Band gap (SCAN): none, so it is a metal. The density of states at the Fermi level, averaged over about 0.1 eV, is 0.56 per eV per atom. Its spin polarisation is 54%, in favour of the majority spin."]}, "run_times": {"this_calculation": ["VASP, SCAN single point, 16 runs (spin-polarised, light settings): from 2.0 min (6 atoms, 75 k-points) to 33 min (12 atoms, 128 k-points) on 4 vCPUs (AMD EPYC), summing to 3.2 h.", "VASP, SCAN single point, 10 runs (spin-polarised): from 4.8 min (6 atoms, 392 k-points) to 31 min (12 atoms, 196 k-points) on 16 vCPUs, summing to 2.3 h.", "The learned potential PET-OMat, finite-difference Hessian to precondition DFT's relaxation, 7 runs: from 8 s to 12 s (both of those: 6 atoms) on 4 vCPUs (AMD EPYC), summing to 63 s.", "VASP, SCAN relaxation, 5 runs (spin-polarised): from 8.2 min (6 atoms, 392 k-points, 3 steps) to 60 min (12 atoms, 128 k-points, 6 steps) on 16 vCPUs, summing to 2.6 h.", "VASP, SCAN relaxation, 2 runs (12 atoms, 96 k-points, spin-polarised): 44 min (5 steps) and 75 min (9 steps) on 32 vCPUs (AMD EPYC).", "VASP, SCAN single point with band energies (6 atoms, 392 k-points, bands at 123 k-points, spin-polarised): 17 min on 16 vCPUs (AMD EPYC).", "Together these used 158 vCPU-hours."]}}